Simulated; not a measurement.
{"formula": "Ba2B10O17", "space_group": "P-1", "property": "the gap and the moments in a hybrid functional", "method": {"name": "a hybrid functional, starting from the crystal as relaxed in r²SCAN", "program": "dft", "settings": {"hybrid": "B3LYP"}, "run_in": "B3LYP", "as_run": ["The DFT code calculated the crystal as relaxed in r²SCAN, with no atom moved, in B3LYP, which has 20% exact exchange at every range, with parameters fitted to molecules."], "in_general": "Bands and any moments are made self-consistent in the hybrid from the ground state's magnetic order, with atoms held and without spin–orbit coupling. The less a crystal screens, the more exact exchange it needs. In our tests against 125 nonmagnetic solids' measured gaps, HSE06 was mostly nearer where PBE0 gave under 5 eV, which averaged 0.5 too wide. PBE0 was nearer above. Beyond 6.5 eV both fell short. The DFT code gives the levels and the moments, and our own scripts find the band edges among them."}, "notes": ["The DFT code calculated the crystal as relaxed in r²SCAN, with no atom moved, in B3LYP, which has 20% exact exchange at every range, with parameters fitted to molecules."], "structure": {"cell": {"a": 6.732, "b": 9.926, "c": 10.116, "alpha": 76.09, "beta": 82.74, "gamma": 72.88}, "sites": [["Ba", "2i", 0.2279, 0.4775, 0.2097], ["Ba", "2i", 0.2477, 0.0219, 0.278], ["B", "2i", 0.0142, 0.7686, 0.4742], ["B", "2i", 0.1356, 0.2497, 0.9798], ["B", "2i", 0.2164, 0.7069, 0.8839], ["B", "2i", 0.2365, 0.5045, 0.5308], ["B", "2i", 0.247, 0.1071, 0.6979], ["B", "2i", 0.2698, 0.9905, 0.9532], ["B", "2i", 0.2727, 0.7991, 0.6299], ["B", "2i", 0.3008, 0.3894, 0.7828], ["B", "2i", 0.3577, 0.2436, 0.4765], ["B", "2i", 0.5038, 0.729, 0.0108], ["O", "2i", 0.0509, 0.1337, 0.6602], ["O", "2i", 0.0706, 0.6654, 0.9774], ["O", "2i", 0.1343, 0.0976, 0.0087], ["O", "2i", 0.121, 0.6242, 0.4482], ["O", "2i", 0.1603, 0.3117, 0.8327], ["O", "2i", 0.1564, 0.7767, 0.7538], ["O", "2i", 0.1668, 0.2311, 0.4301], ["O", "2i", 0.1674, 0.8293, 0.5153], ["O", "2i", 0.2491, 0.498, 0.6675], ["O", "2i", 0.2949, 0.2629, 0.0552], ["O", "2i", 0.3216, 0.0087, 0.8155], ["O", "2i", 0.3642, 0.8659, 0.0396], ["O", "2i", 0.3462, 0.3953, 0.4693], ["O", "2i", 0.3976, 0.1577, 0.6145], ["O", "2i", 0.4157, 0.6702, 0.9194], ["O", "2i", 0.4742, 0.8022, 0.6258], ["O", "2i", 0.469, 0.374, 0.8519]], "relaxed_in": "r²SCAN", "starting_structure": "a measured one from the Crystallography Open Database"}, "values": {"band_gap_by_B3LYP_in_eV": 7.95}, "notes_on_the_results": {"notes": ["Band gap (B3LYP): 7.95 eV, indirect, from the zone-boundary point k = (0.5, 0, 0) to Γ. The least direct gap is 8.04 eV, at Γ. r²SCAN's own gap is 6.47 eV, and its least direct gap is 6.55 eV. Here k is in the reciprocal axes of the conventional cell."]}, "run_times": {"this_calculation": ["B3LYP single point with band energies (58 atoms, 12 k-points, bands at 7 k-points): 94 s on 32 vCPUs (Intel Xeon)."]}}